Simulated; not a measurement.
{"formula": "PbSe", "space_group": "Fm-3m", "property": "a dopant's or impurity's charge states, levels and formation energy", "of": {"defect": "Sb on Se's site"}, "series": ["Guests on Se's site in PbSe (Fm-3m)", "Sb on Se's site in different crystals"], "results": {"r²SCAN+rVV10": {"method": {"name": "r²SCAN+rVV10 supercell at one k-point, searched from several starting structures in PBEsol, corrected for its size, and set against HSE06's band edges, with the energies of the states that are stable or nearly so from a larger supercell of 128 atoms at four k-points", "program": "VASP 6.6.1 for the supercells and the alignment of the band edges, and our DFT code for the host's permittivities, gap in HSE06 and competing phases, with our own scripts for the search, the relaxations and the size correction", "known_error": "As it's run here, 23 levels of single acceptors were 0.20 eV from measured ones on average, or 48% of their mean depth, and mostly too deep. It gave no value for 1 more, which may be the harder ones. For impurities of all sorts it missed our pass mark in Ge, since it lacked over a fifth of the levels and it often mistook the change from one guest to another: 29 levels were 24% of the gap off on average, and mostly too high. The tests of the method as it's run here weren't blind: the calculation, and our rules for which values count, were refined after results on those cases had been seen, though nothing was fitted to them. With earlier builds and no larger supercell, a blind test missed our pass mark on 15 acceptors, whose depths were 0.20 eV from measured ones on average (75% of the mean depth), and mostly too large. Formation energies were checked only for 8 interstitial 3d metals in Si, and were 0.43 eV (16%) from measured ones on average, and mostly too low.", "formation_energies": "They are VASP's, all lowered by 0.02 eV, which is our DFT code's difference from it on single points at a charge of −1, each with its own elements. That is because VASP's PAW files here are lighter."}, "values": {"host_band_gap_in_HSE06_eV": 0.72, "stable_charges": [0, -1], "transition_levels": [{"charges": "0/-1", "rests_on": "a hydrogen-like model with r²SCAN's band mass", "above_valence_band_eV": 0.0, "below_conduction_band_eV": 0.72, "kind": "shallow acceptor"}], "formation_energy_with_fermi_level_at_valence_band_top_eV": {"0": 0.81, "-1": 0.81}, "formation_energy_with_fermi_level_in_mid_gap_eV": 0.45, "growth_for_these_energies": {"favours_the_defect": "most", "chemical_potentials_from_elements_at_0_K_eV": {"Sb": 0.0, "Se": -1.26}, "in_equilibrium_with": ["elemental Sb", "solid Pb₃Sb₂ from Alexandria"]}}, "bader_charges": {"method": "Bader's partition of r²SCAN+rVV10's density in our DFT code, on VASP's structures and spins, in units of e. They are usually much smaller than formal charges.", "by_the_cell's_charge": {"−1": {"guest": -0.75, "atom_that_it_replaces": -0.96, "nearest_neighbours": [{"element": "Pb", "count": 6, "mean_charge": 0.83, "in_the_perfect_crystal": 0.96}]}}}, "second_code": {"method": "Our DFT code repeated the stable states in r²SCAN+rVV10 as single points on VASP's structures and spins, with its own PAW files and its own energies of the elements. It then searched each for a lower electronic state, with the spin free and the atoms held. The structures, the band edges, any change in a larger supercell and any hydrogen-like estimate are taken from the first calculation, so those aren't checked.", "formation_energy_from_the_elements_in_mid_gap": {"VASP_eV": 1.73, "dft_eV": 1.71, "difference_as_percent": -1.0}, "search_by_charge": {"−1": "It found no state more than 0.05 eV lower."}}}, "HSE06": {"method": {"name": "HSE06 supercell at one k-point, with the atoms relaxed from where r²SCAN+rVV10 left them after a search in PBEsol, and corrected for its size, with r²SCAN+rVV10's changes of energy in a larger supercell of 128 atoms at four k-points", "program": "Our DFT code, after the semilocal runs in VASP 6.6.1, with our own scripts for the search, the relaxations and the size correction", "known_error": "As it's run here, 22 levels of single acceptors were 0.12 eV from measured ones on average, or 29% of their mean depth. It gave no value for 2 more, which may be the harder ones. For impurities of all sorts it missed our pass mark in Ge, since it lacked over a fifth of the levels and it often mistook the change from one guest to another: 30 levels were 24% of the gap off on average, and mostly too high. The tests of the method as it's run here weren't blind: the calculation, and our rules for which values count, were refined after results on those cases had been seen, though nothing was fitted to them."}, "values": {"host_band_gap_eV": 0.72, "stable_charges": [0, -1], "transition_levels": [{"charges": "0/-1", "below_conduction_band_eV": 0.69, "doubt": "Its hole may be widely spread, which in so small a cell makes it too deep"}]}}, "DD-RSH-CAM": {"method": {"name": "DD-RSH-CAM supercell at one k-point, with the atoms relaxed from where r²SCAN+rVV10 left them after a search in PBEsol, and corrected for its size, with r²SCAN+rVV10's changes of energy in a larger supercell of 128 atoms at four k-points", "program": "Our DFT code, after the semilocal runs in VASP 6.6.1, with our own scripts for the search, the relaxations and the size correction", "known_error": "As it's run here, 20 levels of single acceptors were 0.53 eV from measured ones on average, or 122% of their mean depth, and mostly too deep. We count that as a miss. It gave no value for 4 more, which may be the harder ones. For impurities of all sorts it missed our pass mark in Ge, since it lacked over a fifth of the levels and it often mistook the change from one guest to another: 30 levels were 23% of the gap off on average, and mostly too high. The tests of the method as it's run here weren't blind: the calculation, and our rules for which values count, were refined after results on those cases had been seen, though nothing was fitted to them."}, "values": {"host_band_gap_eV": 0.54, "stable_charges": [0, -1], "transition_levels": [{"charges": "0/-1", "rests_on": "a hydrogen-like model with r²SCAN's band mass", "above_valence_band_eV": 0.0, "below_conduction_band_eV": 0.54, "kind": "shallow acceptor"}]}}}, "formation_energy_from_the_elements_in_mid_gap": {"about": "The guest comes from its element at 0 K, and any atom that it replaces returns to its own, so no compound limits their chemical potentials. The Fermi level is in the middle of HSE06's gap, and each method has its own lowest charge there. The elements have r²SCAN's structures and magnetic orders in each method, but for weak moments and moves worth under 0.05 eV, and any change that r²SCAN found in a larger supercell is added in each. Unless it's noted otherwise, the r²SCAN and rev-vdW-DF2 values are VASP's, shifted by our DFT code's difference from it on single points in r²SCAN. The HSE06 value comes from the same code and supercells as its levels, with no dispersion forces. The rev-vdW-DF2 value comes from single points in VASP on r²SCAN's structures and spins, at each charge within 0.5 eV of the lowest in r²SCAN. HSE06's and rev-vdW-DF2's formation energies haven't been checked against measurements.", "r²SCAN+rVV10": {"program": "VASP, shifted towards our DFT code", "charge": -1, "energy_eV": 1.71}, "HSE06": {"program": "our DFT code", "charge": -1, "energy_eV": 1.67, "by_charge_with_fermi_level_at_valence_band_top_eV": {"−1": 2.03}}, "rev-vdW-DF2": {"program": "VASP, shifted towards our DFT code", "charge": -1, "energy_eV": 1.65}}, "explaining_quantities": {"about": "These are for the first supercell, and the charges that came out stable, except those whose energy is only an estimate. Each functional relaxes from the last one's structure, and stops once it's predicted to gain under 8 meV more (16 in r²SCAN, after its first step), so distances may be a few hundredths of an Å off its own minimum, or still the last one's. One k-point can split bonds that should be equal, by as much as 6% for a soft centre in a narrow gap, and so a splitting of that size doesn't show a real distortion. A guest's move off its site may be false too. Orbitals are Kohn–Sham ones at the supercell's one k-point, which misses the band edges, and count from that functional's own valence-band top with no correction for the cell's charge, so they aren't transition levels. The nearest atoms needn't all be bonded.", "host_band_edges_on_r²SCAN+rVV10's_structure_with_the_mean_potentials_aligned": {"r²SCAN+rVV10": {"valence_band_top_eV": 0.0, "conduction_band_bottom_eV": 0.57}, "HSE06": {"valence_band_top_eV": -0.12, "conduction_band_bottom_eV": 0.6}}, "host_static_permittivity_in_r²SCAN_principal_values": [215.4, 215.4, 215.4], "r²SCAN+rVV10": {"moments_and_shares": "within VASP's atomic spheres", "nearest_atoms_of_the_replaced_atom_Å": {"Pb": [3.07, 3.07, 3.07, 3.07, 3.07, 3.07]}, "by_charge": {"-1": {"nearest_atoms_Å": {"Pb": [2.98, 2.99, 3.05, 3.06, 3.12, 3.12]}, "guest_off_its_site_Å": 0.05, "largest_move_of_a_host_atom_Å": 0.13, "the_cell's_moment_μB": 0, "highest_filled_orbital": {"eV": -0.14, "percent_on_the_guest": 13}, "lowest_empty_orbital": {"eV": 0.92, "percent_on_the_guest": 1}}}}, "HSE06": {"moments_and_shares": "Hirshfeld's and Voronoi's, in our DFT code", "nearest_atoms_of_the_replaced_atom_Å": {"Pb": [3.07, 3.07, 3.07, 3.07, 3.07, 3.07]}, "by_charge": {"0": {"no_atom_moved_in_this_functional": true, "nearest_atoms_Å": {"Pb": [3.05, 3.05, 3.11, 3.13, 3.16, 3.16]}, "largest_move_of_a_host_atom_Å": 0.1, "the_cell's_moment_μB": 1, "moment_on_the_guest_μB": 0.25, "highest_filled_orbital": {"eV": -0.24, "percent_on_the_guest": 15}, "lowest_empty_orbital": {"eV": 0.2, "percent_on_the_guest": 21}}, "-1": {"nearest_atoms_Å": {"Pb": [3.0, 3.01, 3.05, 3.08, 3.13, 3.13]}, "guest_off_its_site_Å": 0.06, "largest_move_of_a_host_atom_Å": 0.12, "the_cell's_moment_μB": 0, "highest_filled_orbital": {"eV": -0.15, "percent_on_the_guest": 18}, "lowest_empty_orbital": {"eV": 1.1, "percent_on_the_guest": 1}}}}, "DD-RSH-CAM": {"moments_and_shares": "Hirshfeld's and Voronoi's, in our DFT code", "nearest_atoms_of_the_replaced_atom_Å": {"Pb": [3.07, 3.07, 3.07, 3.07, 3.07, 3.07]}, "by_charge": {"-1": {"nearest_atoms_Å": {"Pb": [3.01, 3.02, 3.06, 3.09, 3.13, 3.14]}, "guest_off_its_site_Å": 0.06, "largest_move_of_a_host_atom_Å": 0.11, "the_cell's_moment_μB": 0, "highest_filled_orbital": {"eV": -0.19, "percent_on_the_guest": 17}, "lowest_empty_orbital": {"eV": 0.92, "percent_on_the_guest": 1}}}}}, "structure": {"host": {"relaxed_in": "r²SCAN+rVV10", "relaxed_by": "our DFT code", "cell": {"a": 6.141}, "sites": [["Pb", "4a", 0, 0, 0], ["Se", "4b", 0.5, 0.5, 0.5]], "starting_structure": "a measured one from the Crystallography Open Database"}, "defect_in_r²SCAN+rVV10": {"supercell_vectors_Å": [[9.211, 0.0, -9.211], [0.0, 9.211, -9.211], [9.211, 9.211, 0.0]], "the_16_nearest_atoms_from_the_guest_by_charge_Å": {"-1": [["Pb", 0.13, 0.02, -2.98], ["Pb", -2.99, 0.02, 0.13], ["Pb", 0.1, -3.05, 0.1], ["Pb", 0.1, 3.06, 0.1], ["Pb", 0.12, 0.01, 3.11], ["Pb", 3.12, 0.02, 0.12], ["Se", 3.08, 3.07, -0.01], ["Se", -0.01, 3.07, 3.08], ["Se", -3.09, 0.0, -3.08], ["Se", 3.08, 0.0, 3.09], ["Se", 3.08, -3.08, -0.01], ["Se", -0.02, -3.08, 3.09], ["Se", 0.0, 3.08, -3.1], ["Se", 3.09, 0.0, -3.09], ["Se", -3.11, 3.08, 0.01], ["Se", 0.0, -3.09, -3.1]]}}}, "notes": {"on all the methods": ["Charges from +1 to −1 were calculated, in a supercell of 54 atoms whose images lie 13.0 Å apart. There, at one mean-value k-point, away from Γ, VASP relaxed 15 defect structures with PBEsol, and then, with r²SCAN+rVV10, the best at each charge that the defect held. A relaxation stops, often at its first step in the second functional, once it is predicted to gain under 4 meV more in the first or 8 meV in the second (16 after its first step), and that gain is counted. One that runs out of steps may have up to 50 meV left. The size correction (after Kumagai and Oba) uses a static permittivity of over 200. Of the structures in PBEsol, 4 began from random distortions, at a charge of −1. Where PBEsol left other forms near the best there, the lowest few were relaxed in r²SCAN+rVV10 too. Last, one in PBEsol began from the best structure of a nearby charge. That stage found no clearly lower state that is counted.", "Only the nearest neighbours are listed, so longer bonds may be left out.", "Every value leaves out spin–orbit coupling, which in r²SCAN+rVV10 narrows the host's gap by 0.54 eV (95%).", "The host was relaxed with its symmetry kept. On a coarser k-mesh that both codes took, VASP's gap with the supercell's PAW files differs from our DFT code's in HSE06 by +0.020 eV (+2.7%), and in DD-RSH-CAM by +0.061 eV (+11.4%). The conduction-band bottom is set by our DFT code's gap, so depths below it from VASP's cells would change by as much against VASP's own.", "DD-RSH-CAM's share of exact exchange comes from the electronic permittivity in r²SCAN, and wasn't made self-consistent. Fitted to the screening in the random-phase approximation on r²SCAN's bands, its inverse range is 1.19 Å⁻¹.", "Spin–orbit coupling closes the host's gap in r²SCAN, or nearly does, and may invert its bands, so that gap's change may understate how far the edges move.", "The search can still miss a lower structure. In 91 settled defects of a random sample, twelve further random starting structures at each charge that they held lowered the least energy at some Fermi level by over 0.1 eV in 11, in r²SCAN's first supercell. The median of those falls was 0.4 eV (17% of the gap), and the largest 1.9 eV. Counting unstable charges too, 27 of 424 states fell by over 0.1 eV. This record's values include no such further random structures.", "To scale any error here, 0.1 eV is 14% of this crystal's gap in HSE06. The tests and other runs of ours that the methods' notes cite mostly used earlier builds of the programs."], "on r²SCAN+rVV10": ["Aligned by the mean electrostatic potential, HSE06's valence-band top lies 0.12 eV below r²SCAN+rVV10's, and its conduction-band bottom 0.03 eV above r²SCAN+rVV10's, whose gap is 0.57 eV with the supercell's settings. Unless it is said below, a deep level stays put while those edges move, so its depth changes by that edge's shift.", "With r²SCAN+rVV10, VASP also relaxed the states that are stable or nearly so in a larger supercell, of 128 atoms whose images lie 17.4 Å apart, and corrected them likewise. That changed their energies by −0.01 eV at −1. In that cell they and the perfect crystal were last relaxed with four k-points in place of one, which by itself changed their energies by up to 0.01 eV. The results include those changes, while the structures are the first cell's. Any other charge takes the change of the nearest one that was repeated. Counting from the valence-band top, the first cell alone gave (0/−1) shallow, under 0.01 eV from the valence-band top by a hydrogen-like model.", "The level (0/−1) is shallow: no deeper state of its hole was found by a search that began in PBEsol, and a hydrogen-like model with a calculated band mass of 0.15 free-electron masses binds it by under 0.01 eV. No positive state was found to be stable in the gap (though the crossing (+1/−1) lies only 0.27 eV inside the valence band).", "At a charge of −1, it has 6 Pb at 2.98 to 3.12 Å, where Se had 6 Pb at 3.07 Å.", "At a charge of +1 it or the atoms near it can rearrange, but the best such structure that was found misses being stable by 0.55 eV where it comes nearest: it has 1 Se at 2.80 Å and 4 Pb at 3.05 to 3.16 Å, where Se had 6 Pb at 3.07 Å (of which 2 Pb are now 3.43 to 3.49 Å away), and lies 0.6 Å off the site, and one Se atom has moved 0.9 Å towards the defect's site.", "The chemical potentials rest on energies at 0 K in r²SCAN+rVV10, by our DFT code, of the elements, the host and any competing phases, each relaxed within its symmetry and searched for lower magnetic states in small cells. Those phases were picked from lists of known and predicted crystals by earlier calculations and learned potentials' estimates, so one may have been missed. Unmeasured cells that seem to be only the host with a little of the guest weren't counted.", "The potentials depend on a compound of which our lists have no measured structure. If it isn't really so stable, the defect would usually cost less."], "on HSE06": ["Our DFT code then relaxed the perfect cell and three of the defect's structures in HSE06, on the same lattice but without dispersion forces. The perfect cell's atoms hardly moved. The valence-band top is the perfect cell's highest level, moved by HSE06's step from its k-point to the true top, and the gap of 0.7 eV is HSE06's by our DFT code.", "A carrier is widely spread in the hybrid. In so small a cell such a hole's exchange with itself and the size correction tend to make its level too deep, and it may really be shallow.", "At each structure's end our DFT code searched for a lower electronic state, with the net spin free. The atoms were held in that search, so it can miss a state that is lower only once they have moved. For the states that count it found none more than 0.03 eV lower.", "With r²SCAN+rVV10, VASP also relaxed the states that are stable or nearly so in a larger supercell, of 128 atoms whose images lie 17.4 Å apart, and corrected them likewise. That changed their energies by −0.01 eV at −1. In that cell they and the perfect crystal were last relaxed with four k-points in place of one, which by itself changed their energies by up to 0.01 eV. HSE06 wasn't run in that cell, and its energies at those charges are given the same changes. Any other charge takes the change of the nearest one that was repeated.", "As the Fermi level rises through the gap, the defect's charge goes from 0 to −1. (0/−1) lies 0.03 eV above the valence-band top and 0.69 eV below the conduction-band bottom. No positive state was found to be stable in the gap (though the crossing (+1/0) lies only 0.49 eV inside the valence band).", "Counting from the valence-band top, the study from r²SCAN+rVV10's energies, in the same gap, has (0/−1) shallow, under 0.01 eV from the valence-band top by a hydrogen-like model.", "At a charge of −1, it has 6 Pb at 3.00 to 3.13 Å, where Se had 6 Pb at 3.07 Å. At a charge of 0, with one unpaired electron, it has 6 Pb at 3.05 to 3.16 Å, where Se had 6 Pb at 3.07 Å.", "At a charge of +1 it can rearrange, but the best such structure that was found misses being stable by 0.49 eV where it comes nearest: it has 1 Se at 2.71 Å and 4 Pb at 3.03 to 3.16 Å, where Se had 6 Pb at 3.07 Å (of which 2 Pb are now 3.50 to 3.54 Å away), and lies 0.7 Å off the site, and one Se atom has moved 1.0 Å towards the defect's site.", "The defect's own relaxation in HSE06 gained 0.03 eV at +1, 0.00 eV at 0 and 0.01 eV at −1. At a charge of 0 a carrier has a wide orbital, which in so small a cell gains up to 0.08 eV too much by exchange with itself, so it may be bound that much less."], "on DD-RSH-CAM": ["Our DFT code then relaxed the perfect cell and three of the defect's structures in DD-RSH-CAM, on the same lattice but without dispersion forces. The perfect cell's atoms hardly moved. The valence-band top is the perfect cell's highest level, moved by DD-RSH-CAM's step from its k-point to the true top, and the gap of 0.5 eV is DD-RSH-CAM's by our DFT code. DD-RSH-CAM's share of exact exchange falls from 100% at short range to 6% at long range, which is the inverse of the crystal's electronic permittivity, and is half way between at 0.4 Å.", "At each structure's end our DFT code searched for a lower electronic state, with the net spin free. The atoms were held in that search, so it can miss a state that is lower only once they have moved. For the states that count it found none more than 0.03 eV lower.", "With r²SCAN+rVV10, VASP also relaxed the states that are stable or nearly so in a larger supercell, of 128 atoms whose images lie 17.4 Å apart, and corrected them likewise. That changed their energies by −0.01 eV at −1. In that cell they and the perfect crystal were last relaxed with four k-points in place of one, which by itself changed their energies by up to 0.01 eV. DD-RSH-CAM wasn't run in that cell, and its energies at those charges are given the same changes. Any other charge takes the change of the nearest one that was repeated.", "As the Fermi level rises through the gap, the defect's charge goes from 0 to −1. (0/−1) is shallow: no deeper state of its hole was found, and a hydrogen-like model with a calculated band mass of 0.15 free-electron masses binds it by under 0.01 eV. No positive state was found to be stable in the gap (though the crossing (+1/−1) lies only 0.34 eV inside the valence band).", "Counting from the valence-band top, the study from r²SCAN+rVV10's energies, in HSE06's gap of 0.7 eV, has (0/−1) shallow, under 0.01 eV from the valence-band top by a hydrogen-like model.", "At a charge of −1, it has 6 Pb at 3.01 to 3.14 Å, where Se had 6 Pb at 3.07 Å.", "At a charge of +1 it can rearrange, but the best such structure that was found misses being stable by 0.68 eV where it comes nearest: it has 1 Se at 2.76 Å and 4 Pb at 3.06 to 3.17 Å, where Se had 6 Pb at 3.07 Å (of which 2 Pb are now 3.46 to 3.51 Å away), and lies 0.6 Å off the site, and one Se atom has moved 0.9 Å towards the defect's site.", "The defect's own relaxation in DD-RSH-CAM gained 0.01 eV at +1, 0.00 eV at 0 and 0.01 eV at −1.", "A shallow level's depth isn't the hybrid's own, since the model takes the mass and permittivity that the study in r²SCAN used."]}, "run_times": ["HSE06 single point, with a search for lower states, in our DFT code (54 atoms): 208 s on 8 vCPUs (AMD EPYC).", "HSE06 relaxation, with a search for lower states, in our DFT code, 4 runs (54 atoms): 107 to 809 s each on 8 vCPUs (AMD EPYC, Intel Xeon).", "HSE06 band edges of the host in our DFT code (2 atoms): 6 s on 16 vCPUs (AMD EPYC).", "DD-RSH-CAM single point, with a search for lower states, in our DFT code (54 atoms): 393 s on 8 vCPUs (AMD EPYC).", "DD-RSH-CAM relaxation, with a search for lower states, in our DFT code, 4 runs (54 atoms): 129 to 1,088 s each on 8 vCPUs (AMD EPYC, Intel Xeon).", "DD-RSH-CAM band edges of the host in our DFT code (2 atoms): 6 s on 16 vCPUs (AMD EPYC).", "HSE06 single point of a reference in our DFT code, 2 runs (2 to 3 atoms): 17 to 18 s each on 8 vCPUs (AMD EPYC).", "r²SCAN+rVV10 single point, with a search for lower states, in our DFT code, 2 runs (54 atoms): 60 to 308 s each on 8 vCPUs (AMD EPYC, Intel Xeon).", "r²SCAN+rVV10 single point of a reference in our DFT code, 2 runs (2 to 3 atoms): 3 to 10 s each on 8 vCPUs (AMD EPYC)."]}